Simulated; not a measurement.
{"formula": "MgAg2Zn", "space_group": "P4/mmm", "property": "optical response and colour of a metal", "method": {"name": "r²SCAN", "program": "dft", "known_error": "In our tests on 21 metals, its reflectance near 633 nm missed the measured one by 4 percentage points in the median, but by 19 to 28 in copper, TiN and AuAl₂, and in an earlier test by 38 in VN."}, "notes": ["The spectrum is that of independent particles, without local fields or spin–orbit coupling. The free electrons' damping isn't calculated, but taken as 0.1 eV. The transitions between bands are smeared by 0.1 eV, and their lifetimes, which would smooth peaks and dips, are left out.", "A reflectance is a flat surface's at normal incidence, and the colour is that of its mirror reflection in daylight. They and ε are means over polarisations. The film is free-standing and has that mean ε, and the sunlight is AM1.5G. The sphere is far smaller than the wavelength, and a value for a range is a mean over photon energy. The dip is the lowest clear local minimum from 390 to 750 nm, and its place is only rough.", "r²SCAN puts the filled d bands of Ag too high, so any transitions from them begin too low, in a true metal by some tenths of an eV.", "The lowest plasmon is taken as the first energy at which ε₁ rises through zero with an ε₂ under 2, or under 5 if that zero is sharp. The strongest peak of energy loss can lie far higher. Over 8 eV ε₁ often grazes zero, so the plasmon can be many eV wide, and another zero could have counted. Its energy hasn't been tested against measurement."], "caution": "The crystal's structure or ground state is in some doubt; see the notes after the results.", "structure": {"cell": {"a": 4.314, "c": 3.579}, "sites": [["Mg", "1a", 0, 0, 0], ["Ag", "2e", 0, 0.5, 0.5], ["Zn", "1c", 0.5, 0.5, 0]], "relaxed_in": "r²SCAN", "starting_structure": "a calculated one from the Open Quantum Materials Database"}, "values": {"unscreened_plasma_energy_of_free_electrons_eV": 8.79, "least_unscreened_plasma_energy_over_polarisations_eV": 8.72, "polarisation_of_plasmon_and_onset": "none, as they are those of the mean ε", "lowest_plasmon_eV": 8.37, "interband_onset_eV": null, "reflectance_percent": {"450 nm": 68, "550 nm": 76, "633 nm": 72, "650 nm": 72}, "permittivity_at_633_nm": {"ε1": -15, "ε2": 15}, "dip_in_reflectance": {"wavelength_nm": 440, "reflectance_percent": 66}, "interband_ε2": {"0.5 eV": 34, "0.75 eV": 14, "1 eV": 5.1, "1.25 eV": 3.6, "1.5 eV": 5.9, "2 eV": 14, "3 eV": 7.8, "5 eV": 2.7}, "plasmonic_quality_−ε1/ε2_at_633_nm": 0.98, "colour_CIELAB": {"L*": 89, "a*": -4, "b*": 4, "C*": 6}, "sunlight_absorbed_by_an_opaque_piece_percent": 18, "daylight_through_a_10_nm_film_percent": 26, "width_of_hyperbolic_range_eV": 0.0, "absorption_of_a_small_sphere_in_water_um2_per_um3": {"400 to 700 nm": 17, "700 to 1350 nm": 2.4}, "mean_interband_ε2_from_800_to_2500_nm": 9.7}, "ground_state": {"method": "r²SCAN", "program": "dft", "energy_above_hull_meV_per_atom": 21, "magnetic_order": "none"}, "notes_on_the_results": {"notes": ["The free electrons' plasma energy is 8.79 eV (8.7 across c and 8.9 along c). With the transitions between bands, the lowest plasmon lies at 8.37 eV, where the mean ε₁ rises through zero and ε₂, with the free electrons' part, is 1.7. By axis, the lowest plasmons are: none under 8 eV across c and 7.91 eV along c.", "Up to 8 eV, the mean ε₂ of the transitions between bands has a local peak of 14 at 2.0 eV. It is already over 1 at 0.3 eV, the lowest energy that is looked at, so no onset is given. A clear window, in which it stays under 1 just above the plasmon, is looked for only where the plasmon lies under 5 eV.", "At 633 nm, depending on the polarisation, it reflects 73% across c and 70% along c, a contrast of 3 points.", "Between 0.5 and 5 eV, a small sphere of it in water absorbs with its most prominent peak at 4.51 eV, where its cross-section for each volume is 197 μm² per μm³ and ε is −3.2 + 1.9i. The sphere's plasmon needs ε₁ near −3.5 and a small ε₂.", "From 7.92 eV to 7.97 eV, ε₁ is negative for one polarisation and positive for another. But to count as hyperbolic it has to be larger in size than ε₂ in both, and no such range is 0.05 eV wide. Within that stretch it comes nearest at 7.92 eV, where ε is −0.12 + 1.8i across c and 0.00 + 1.5i along c.", "The remaining notes are on the crystal's structure and ground state.", "Another structure of this formula, a measured one (COD 1509668) in space group Fm-3m, lies 17 meV per atom below the crystal."]}, "run_times": {"this_property": ["r²SCAN single point with independent-particle optics (4 atoms, 864 k-points, 52 bands, k·p interpolation between the k-points): 79 s on 4 vCPUs (Intel Xeon)."]}}